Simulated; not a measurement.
{"formula": "CoNi12Al3", "space_group": "P4/mmm", "property": "magnetic moments under pressure", "method": {"name": "r²SCAN, from cells of slightly less and more volume with the shape and atoms relaxed, at 0 K", "program": "dft", "known_error": "In our tests of r²SCAN on three strongly magnetic metals, the net moment's fall with pressure was within 12% of the measured one in two of them, but three times too small in YFe₂, and in 29 crystals whose d ln m/d ln V was 1 or more, another meta-GGA found no magnetic order in half, and typically differed by a factor of two in the rest."}, "notes": ["The remaining notes are on the crystal's structure and ground state.", "r²SCAN puts the magnetic metals Cr, Fe and Co too low in energy beside many of their compounds, so one that has been made can seem unstable, most of all where that element is among its competing phases.", "r²SCAN can give a metal moments that are too large, or that the real one lacks, and can choose the wrong order."], "caution": "Some of these results are doubtful; see the notes after them.", "structure": {"cell": {"a": 3.51, "c": 14.123}, "sites": [["Co", "1a", 0, 0, 0], ["Ni", "1c", 0.5, 0.5, 0], ["Ni", "1d", 0.5, 0.5, 0.5], ["Ni", "2h", 0.5, 0.5, 0.2486], ["Ni", "4i", 0, 0.5, 0.1223], ["Ni", "4i", 0, 0.5, 0.3744], ["Al", "1b", 0, 0, 0.5], ["Al", "2g", 0, 0, 0.25]], "relaxed_in": "r²SCAN", "starting_structure": "a calculated one from the Alexandria database"}, "values": {"log_moment_slope_with_log_volume": 0.77, "hydrostatic_bulk_modulus_GPa": 205}, "ground_state": {"method": "r²SCAN", "program": "dft", "energy_above_hull_meV_per_atom": 6, "magnetic_order": "ferromagnetic"}, "notes_on_the_results": {"notes": ["With 2% less and more volume (steps of 0.02 in ln V), and the shape and atoms relaxed, in the same magnetic order, the pressure changes by +4.30 and −3.91 GPa, which is a bulk modulus of 205 GPa. Each 1% of volume changes a by 0.34% and c by 0.33%.", "The integral of the spin density's size, which is 0.58 μB per atom, changes by −1.50% when squeezed and by +1.57% when stretched, so d ln m/d ln V is 0.77. The net moment changes by −0.070 and +0.075 μB per formula unit.", "Its elastic constants didn't settle whether the structure is mechanically stable, and these results are for it with its symmetry kept."]}, "run_times": {"this_property": ["r²SCAN relaxation in a fixed cell, 5 runs (16 atoms, 512 k-points, spin-polarised): from 37 s (1 step) to 85 s (3 steps) on 16 vCPUs (Intel Xeon), summing to 5.1 min."]}}